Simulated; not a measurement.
{"step": "Rh(C2H4)2(acac)* → Rh(CH3C(O)CHC(CH2)O)(C2H4)2* + H*", "covered_by": "Si*, 8 in the cell, or 4.5 a nm²", "abbreviations": {"acac": "acetylacetonate, C5H7O2"}, "face": "Rh(211)", "about": "Part of a network of reactions for the thermal atomic layer deposition of Rh on itself. The slab was cut from the crystal at rev-vdW-DF2's lattice (a = 3.811 Å), and is 8.4 Å thick, with its lowest 50% of atoms held. It has (111) terraces three atoms wide, between (100) steps. In rev-vdW-DF2's tests of this slab with Cl, CO and an adatom, a finer k-mesh than the energies' moved an energy of adsorption by up to 0.02 eV (1.3%), a wider cell (where the site was the same) by 0.006 eV (0.4%), and more held layers by 0.03 eV (1.7%), where the percentages are of those energies' mean size. The clean slab has no moment in rev-vdW-DF2, but r²SCAN+rVV10 has a magnetic state that is 2 meV an atom lower, which isn't used.", "method": "Plane-wave PAW DFT in our DFT code. rev-vdW-DF2 made the structures and vibrations, from starts that learned potentials proposed, and r²SCAN+rVV10, optB88-vdW and RPBE are single points on those structures. optB88-vdW is close kin to rev-vdW-DF2, so their agreement shows little. RPBE has no dispersion, so it binds large fragments too weakly, to the slab and to each other. A star marks what is adsorbed. Energies are electronic, with no zero-point energy unless they say so. PET-MAD ran with D3 dispersion. The slab is Rh120, with its lowest 60 atoms held, in a cell of 1.78 nm² by 27.5 Å, with a dipole correction. Its k-mesh is 2×2 shifted for structures and 2×2 shifted for energies, which are extrapolated from a Gaussian smearing of 0.2 eV. Each energy had a search for lower electronic states. rev-vdW-DF2's also tested for a magnet, and the other methods have spin only where it found one. In a bond or a structure the slab's atoms are marked (s) and the layer's (l), and z is from the slab's highest atom under the layer alone. Atoms count as bonded within 1.22 times the sum of their covalent radii plus 0.1 Å, and hollows of different stacking aren't told apart. Wavenumbers are with the slab held still, so by the reduced mass the stretch of a bond to one of its atoms is too low, by up to about half where that atom is much the lighter. The layer is held still too, so the stretch of a heavy atom's bond to one of its light atoms can be several times too low. The layer serves as the surface. Its atoms stay near their places in the lowest arrangement found in which all touch the slab, and none of the slab's moves by over about 1.8 Å. Each energy is taken against that layer alone. Whatever the equation names is added to the whole layer. Whether such a layer would form, or last at a process's temperature, isn't tested here. Each reactant and product is at its lowest found, in a cell of its own with the whole layer.", "the_layer_alone_in_rev-vdW-DF2": {"copies_by_their_bonds": {"Si to 5 Rh": 8}, "contacts_of_bonding_length_between_copies": {"Si–Si": 6}}, "search": "The learned potential PET-MAD began 18 scans and 40 guesses with the bonds half made, and refined the lowest. DFT tried 3 of its lowest paths, and a lower one may exist. Moves between sites are taken to be faster than the step.", "known_errors": ["Against 15 barriers of small molecules on Ru, Rh, Ir and NiAl, derived from measurements (three are those of functionals that match molecular beams, one of them RPBE), the mean absolute error was 0.41 eV (46% of the mean size) in rev-vdW-DF2, 0.50 (55%) in r²SCAN+rVV10, 0.35 (39%) in optB88-vdW and 0.16 (18%) in RPBE. On average rev-vdW-DF2 put the 7 from the gas 0.56 eV (77%) too low, the 5 splittings on the surface 0.29 eV (31%) too low and the 3 recombinations 0.28 eV (22%) too high. In rev-vdW-DF2, 29 differences between them of over 0.2 eV (0.87 on average) were 58% off, and 86% had the right sign. So rev-vdW-DF2 missed our pass mark (0.2 eV and 25%, with differences under 50% off and 85% right in sign). RPBE met it. Trends between faces are barely tested. No measured case had a halogen, a precursor or a large ligand, or was on Mo or a silicide.", "In all 26 whole reactions that were checked against tabulated enthalpies (of metal halides, carbonyls and RuO₄), all four methods put the way from the gaseous precursor to the film too far uphill, by a mean 1.6 to 1.9 eV a molecule (47% to 57% of the mean size). Their spread doesn't show this error, and how it's shared among the steps is unknown.", "That check is of clean faces. Among spectators only two values were checked, water's binding among O on Ru and CO's barrier to burning among O on Rh (with 0.44 of a layer, against the measured 0.5), and the mean absolute error was 0.18 eV (20% of the mean size) in rev-vdW-DF2, 0.33 (37%) in r²SCAN+rVV10, 0.18 (21%) in optB88-vdW and 0.27 (30%) in RPBE. These are too few for a pass.", "A lower arrangement may exist. A fragment that is no step's reactant has seldom had such a start.", "Of 161 random states and tops on covered faces, a search twice as long from another seed found one lower by over 0.1 eV for 29 (18%), by 1.12 eV at most, and only a higher one for 25. It found one for 1 of the 2 that had none.", "In 14 random cases with no spin in the narrower cells, VASP's r²SCAN+rVV10 gave the saddles' heights over their two ends within 0.008 eV of this program's on average (1.0% of their mean size), and 0.04 eV at worst."], "outcome": "The top is a saddle that was converged on DFT's forces, with a negative curvature along its mode. DFT relaxations from its two sides gave the structures before and after it. Those could stop at 0.05 eV/Å, so either may be a shelf and no true minimum.", "top_above_the_reactants_eV": {"covered": {"rev-vdW-DF2": 0.58, "r²SCAN+rVV10": 0.58, "optB88-vdW": 0.72, "RPBE": 0.72, "range": "0.14 eV, 22% of their mean size (0.14 eV without RPBE)"}, "clean": {"rev-vdW-DF2": 0.34, "r²SCAN+rVV10": 0.31, "optB88-vdW": 0.42, "RPBE": 0.48}}, "top_above_the_free_molecule_eV": {"covered": {"rev-vdW-DF2": -2.34, "r²SCAN+rVV10": -3.19, "optB88-vdW": -2.18, "RPBE": 0.81, "range": "4.00 eV, 188% of their mean size (1.01 eV without RPBE)", "signs": "differ, but only by RPBE's"}, "clean": {"rev-vdW-DF2": -2.42, "r²SCAN+rVV10": -3.07, "optB88-vdW": -2.34, "RPBE": 0.44}}, "rise_of_the_top_from_the_clean_face_eV": {"rev-vdW-DF2": 0.08, "r²SCAN+rVV10": -0.12, "optB88-vdW": 0.16, "RPBE": 0.37, "range": "0.49 eV, 268% of their mean size (0.28 eV without RPBE)", "signs": "differ"}, "rates": {"about": "By transition-state theory, at kT/h over the highest in free energy of the top and the two sides, with no tunnelling, diffusion or count of equivalent paths. Where two fragments meet, a constant is per site, and is to be multiplied by both coverages. The adsorbate's atoms vibrate harmonically on a rigid slab, with imaginary modes and those under 50 cm⁻¹ raised to that, which understates the entropy of what is loosely bound. They leave out the layer's own vibrations and the entropy of its arrangements. The products apart have no energy here, so no rise to them is counted.", "°C": [200, 300, 400], "forward": {"rev-vdW-DF2_zero_point_change_to_the_top_eV": -0.14, "rev-vdW-DF2_prefactor_over_the_top_at_300_°C_per_s": "8.2e+12", "log10_rate_constant_per_s": {"rev-vdW-DF2": [8.1, 9.0, 9.6], "r²SCAN+rVV10": [8.2, 9.0, 9.7], "optB88-vdW": [6.6, 7.8, 8.6], "RPBE": [6.7, 7.8, 8.6], "range": [1.6, 1.2, 1.1], "range_without_RPBE": [1.6, 1.2, 1.1]}}, "from_the_gas": {"about": "Of an ideal gas that is trapped at every collision, and then either leaves or takes this step, on 15 sites a nm².", "collisions_per_site_and_s_at_10_Pa": [5000.0, 4600.0, 4200.0], "log10_chance_per_collision": {"rev-vdW-DF2": [0.0, 0.0, 0.0], "r²SCAN+rVV10": [0.0, 0.0, 0.0], "optB88-vdW": [0.0, 0.0, 0.0], "RPBE": [-15.4, -14.2, -13.2], "range": [15.4, 14.2, 13.2], "range_without_RPBE": [0.0, 0.0, 0.0]}}}, "in_rev-vdW-DF2": {"apart": {"Rh(C2H4)2(acac)*": "Rh to 1 Si; C to 1 Si; C to 1 Rh (×3); O to 1 Si; O to 1 Rh"}, "along_the_path": {"before": {"eV_against_the_top_on_the_structures_mesh": -0.45, "parting_C14–H16_Å": 1.1, "bonded": "Rh to 3 Rh; C to 1 Si (×2); C to 1 Rh (×2); O to 1 Rh; O to 1 Si"}, "top": {"eV_against_the_top_on_the_structures_mesh": 0.0, "parting_C14–H16_Å": 1.48, "bonded": "Rh to 3 Rh; C to 1 Si (×2); C to 1 Rh (×2); H to 1 Rh; O to 1 Rh; O to 1 Si"}, "after": {"eV_against_the_top_on_the_structures_mesh": -0.85, "parting_C14–H16_Å": 2.62, "bonded": "Rh to 3 Rh; C to 1 Si (×2); C to 1 Rh (×3); H to 3 Rh; O to 1 Rh; O to 1 Si"}}, "at_the_top": {"bonds_to_the_slab_Å": {"Rh1–Rh(s)": [2.61, 2.7, 3.13], "C8–Si(l)": [1.89], "C14–Rh(s)": [2.25], "H16–Rh(s)": [1.63], "O19–Rh(s)": [2.13], "C20–Rh(s)": [2.17], "C22–Si(l)": [1.95], "O27–Si(l)": [1.72]}, "own_bonds_Å": {"Rh1–C2": 2.13, "Rh1–C5": 2.13, "C2–C5": 1.41, "Rh1–C11": 2.06, "C8–C11": 1.52, "C14–C18": 1.48, "Rh1–O19": 2.38, "C18–O19": 1.3, "C18–C20": 1.45, "C20–C22": 1.51, "C22–C23": 1.52, "C22–O27": 1.47}, "bader_charge_e": -2.14, "bader_charges_e": {"Rh1": 0.46, "C2": -0.07, "C5": -0.1, "C8": -0.68, "C11": -0.1, "C14": -0.11, "C18": 0.69, "O19": -1.08, "C20": -0.12, "C22": -0.14, "C23": 0.04, "O27": -1.27}, "work_function_eV": {"the_layer_alone": 5.2, "with_it": 4.45}, "wavenumbers_cm-1": "896i 56 85 106 118 128 134 152 158 163 190 212 222 239 272 273 313 328 360 373 388 402 436 464 471 493 515 523 598 635 672 680 710 729 744 798 822 843 893 922 932 953 963 968 988 1020 1041 1060 1074 1089 1135 1172 1178 1188 1193 1204 1350 1354 1365 1379 1398 1412 1414 1425 1433 1474 1861 2682 2875 2916 2917 2929 2939 2949 2996 3014 3022 3024 3065 3092 3112", "structure_Å": "Rh1 0.00 0.00 1.76; C2 1.55 -0.11 3.21; H3 2.28 0.68 3.02; H4 1.97 -1.12 3.29; C5 0.33 0.22 3.85; H6 -0.23 -0.52 4.42; H7 0.14 1.26 4.13; C8 -1.79 -2.41 2.18; H9 -2.41 -1.73 2.79; H10 -1.89 -3.42 2.63; C11 -0.32 -1.99 2.17; H12 0.13 -2.19 3.16; H13 0.26 -2.64 1.47; C14 0.46 4.67 2.26; H15 -0.20 5.21 2.96; H16 0.15 5.84 1.41; H17 1.48 4.61 2.64; C18 -0.11 3.36 1.86; O19 0.63 2.29 1.93; C20 -1.51 3.34 1.49; H21 -1.95 4.33 1.69; C22 -2.58 2.35 1.89; C23 -3.11 2.53 3.30; H24 -2.34 2.23 4.04; H25 -4.00 1.91 3.46; H26 -3.38 3.58 3.49; O27 -2.29 0.91 1.71; Rh(s) -0.50 0.73 -0.80; Rh(s) 0.02 -1.88 -0.75; Rh(s) 1.98 -0.13 0.06; Si(l) -2.58 -2.56 0.47; Rh(s) 0.82 5.15 0.09; Rh(s) 1.40 2.48 -0.04; Rh(s) -1.12 3.38 -0.64; Si(l) -3.76 2.82 0.40; Si(l) -3.15 0.25 0.39"}}, "notes": ["Rh(C2H4)2(acac)* is bound differently on the clean face (Rh to 2 Rh; C to 1 Rh (×3); H to 1 Rh; O to 1 Rh (×2)), so the two faces' values are of unlike states.", "The two faces' tops are bound in unlike ways, so their difference includes a change of path."], "run_times": ["a search for a fragment's layers with the learned potential PET-MAD (162 atoms): 6,352 s on 16 vCPUs (Intel Xeon).", "anneals by molecular dynamics, and relaxations with a learned potential, and not DFT (128 atoms): 90 s on one shared H100.", "relaxations with a learned potential, and not DFT (128 atoms): 1 s on one shared H100.", "rev-vdW-DF2 relaxation of a slab in our DFT code, 4 runs (128 atoms): 144 to 336 s each on 16 vCPUs (AMD EPYC, Intel Xeon).", "rev-vdW-DF2 single point on a slab in our DFT code, with a search for lower electronic states, 4 runs (128 to 155 atoms): 108 to 874 s each on 16 vCPUs (AMD EPYC).", "a search for a fragment's poses with the learned potential PET-MAD (155 atoms): 3,264 s on 16 vCPUs (AMD EPYC).", "a search for a step's saddles with the learned potential PET-MAD (155 atoms): 971 s on 16 vCPUs (Intel Xeon).", "rev-vdW-DF2 search for a saddle and its ends in our DFT code, with the learned potential PET-MAD choosing the steps (155 atoms): 3,542 s on 16 vCPUs (Intel Xeon).", "r²SCAN+rVV10 single point on a slab in our DFT code, with a search for lower electronic states, 2 runs (128 to 155 atoms): 305 to 450 s each on 16 vCPUs (AMD EPYC).", "optB88-vdW single point on a slab in our DFT code, with a search for lower electronic states, 2 runs (128 to 155 atoms): 135 to 273 s each on 16 vCPUs (AMD EPYC, Intel Xeon).", "RPBE single point on a slab in our DFT code, with a search for lower electronic states, 2 runs (128 to 155 atoms): 103 to 199 s each on 16 vCPUs (Intel Xeon).", "rev-vdW-DF2 force constants of an adsorbate by finite differences in our DFT code, 5 runs (155 atoms): 3,193 to 7,430 s each on 16 vCPUs (Intel Xeon)."]}